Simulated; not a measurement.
{"formula": "CaZn2P2", "space_group": "P-3m1", "property": "quasiparticle band gap", "method": {"name": "G₀W₀ from r²SCAN, without phonons or spin–orbit coupling, but for the values that name the coupling", "program": "dft", "known_error": "In our tests on 44 semiconductors without heavy atoms, none an oxide, G₀W₀ from r²SCAN missed the measured band gap by 0.15 eV on average, and was more often too wide."}, "notes": ["For the gap with spin–orbit coupling, each band edge is moved as the coupling moves it in r²SCAN.", "The DFT code gives the quasiparticle levels, and our own scripts extrapolate them in plane waves and k-points and interpolate them onto a denser mesh of k-points."], "structure": {"cell": {"a": 4.013, "c": 6.812}, "sites": [["Ca", "1a", 0, 0, 0], ["Zn", "2d", "1/3", "2/3", 0.3668], ["P", "2d", "1/3", "2/3", 0.7367]], "relaxed_in": "r²SCAN", "starting_structure": "a measured one from the Crystallography Open Database"}, "values": {"band_gap_eV": 1.77, "gap_type": "indirect", "valence_top_at": "Γ", "conduction_bottom_at": "M", "least_direct_gap_eV": 2.04, "least_direct_gap_at": "Γ", "numerical_error_eV": 0.06, "quasiparticle_weight_at_valence_top": 0.77, "quasiparticle_weight_at_conduction_bottom": 0.79, "gap_between_the_same_states_in_r²SCAN_eV": 1.12, "gap_between_the_same_states_with_bare_exchange_eV": 6.7, "band_gap_with_spin_orbit_eV": 1.76, "least_direct_gap_with_spin_orbit_eV": 2.03}, "ground_state": {"method": "r²SCAN", "program": "dft", "energy_above_hull_meV_per_atom": 0, "band_gap_eV": 1.12, "magnetic_order": "none"}, "notes_on_the_results": {"notes": ["On 144 k-points, with the screening and the empty bands cut off at 100 eV, G₀W₀'s gap is an unconverged 1.69 eV. Extrapolating the mesh, from 72 and 144 points, changes that by +0.02 eV. Extrapolating the basis, by runs with harder PAW files and cutoffs of up to 400 eV on a coarser mesh, and by a remainder that is fitted to higher cutoffs in small cells, changes it by +0.06 eV. The numerical error is about ±0.06 eV, mostly from the basis.", "Spin–orbit coupling changes r²SCAN's gap by under 0.02 eV."]}, "run_times": {"this_property": ["G₀W₀@r²SCAN quasiparticle energies with their ground state, 5 runs (5 atoms): from 7 s (2×2×2 k-mesh, 238 bands, 100 eV screening cutoff) to 33 s (144 k-points, 238 bands, 100 eV screening cutoff) on 4 vCPUs (AMD EPYC), summing to 88 s.", "G₀W₀@r²SCAN quasiparticle energies with their ground state (5 atoms, 2×2×2 k-mesh, 1,756 bands, 400 eV screening cutoff): 14 s on 16 vCPUs (AMD EPYC).", "r²SCAN single point with band energies (5 atoms, 144 k-points, bands at 26 k-points): 2 s on 4 vCPUs (AMD EPYC 9R45).", "r²SCAN+SOC single point with band energies (5 atoms, 144 k-points, with a search for the band edges over many further k-points): 8 s on 4 vCPUs (Intel Xeon Platinum 8488C).", "Together these used 10 vCPU-minutes."]}}